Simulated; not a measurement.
{"formula": "InGeF5", "space_group": "Immm", "property": "relaxed structure and formation energy", "method": {"name": "r²SCAN", "program": "dft", "known_error": "On layered and molecular crystals in our tests, it missed measured formation enthalpies by 0.09 eV per atom on average, and without dispersion forces made volumes 4% too large. Its competing phases and elements may have used any of our builds. Put on one zero, their energies agreed within 0.13 meV per atom in nine of ten, but about one magnetic run in fifty ended in another state."}, "notes": ["The hull is built from a list of measured and predicted phases of these elements, in the same method. Most of those were relaxed by a learned potential and then loosely by DFT, which in a few left the potential's cell as it was.", "A label such as F1 counts that element's sites, in the structure's order.", "The formation energy is relative to tetragonal In, diamond Ge and F₂ molecules.", "Our list of phases has no other structure of this formula, so none was compared.", "The gap of a halide in r²SCAN is typically 25 to 35% too narrow, by our tests."], "caution": "Some of these results are doubtful; see the notes after them.", "values": {"formation_energy_eV_per_atom": -2.394, "energy_above_hull_meV_per_atom": 145, "cohesive_energy_eV_per_atom": 3.92, "band_gap_eV": 3.08, "gap_is_direct": false, "least_direct_gap_eV": 4.14, "density_g_per_cm3": 4.08, "volume_Å3_per_atom": 16.43, "magnetic_order": "none", "dimensions_of_bonding": 2, "is_polar": false, "nearest_neighbours_Å": {"In–F": 2.05, "Ge–F": 2.07}, "neighbours": {"In": "6 F (2 at 2.05, 2 at 2.07 and 2 at 2.08 Å) [InF₆ octahedron]", "Ge": "6 F (2 at 2.07 and 4 at 2.43 Å, the nearest two 180° apart)", "F1": "2 In at 2.05 Å (180° apart)", "F2": "1 In at 2.08 Å and 2 Ge at 2.43 Å", "F3": "1 Ge at 2.07 Å and 1 In at 2.07 Å (Ge–F–In 180°)"}, "shortest_distances_of_other_pairs_Å": {"In–Ge": 3.96}, "lowest_mixture_of_other_formulas": [{"formula": "InF3", "space_group": "R-3c", "share_of_atoms": 0.571, "formation_energy_eV_per_atom": -2.804, "structure_is_from": "the Materials Project"}, {"formula": "Ge5F12", "space_group": "P2_1/c", "share_of_atoms": 0.405, "formation_energy_eV_per_atom": -2.316, "structure_is_from": "the Materials Project"}, {"formula": "Ge", "share_of_atoms": 0.024}], "energy_above_that_mixture_meV_per_atom": 145}, "structure": {"cell": {"a": 4.098, "b": 6.768, "c": 8.292}, "sites": [["In", "2a", 0, 0, 0], ["Ge", "2c", 0.5, 0.5, 0], ["F", "2b", 0, 0.5, 0.5], ["F", "4g", 0, 0.307, 0], ["F", "4i", 0, 0, 0.2502]], "relaxed_in": "r²SCAN", "before_relaxation": {"source": "a guess, made by putting other elements into a known structure and scaling its cell", "space_group": "Immm", "cell": {"a": 3.922, "b": 7.031, "c": 8.519}, "sites": [["In", "2a", 0, 0, 0], ["Ge", "2c", 0.5, 0.5, 0], ["F", "2b", 0, 0.5, 0.5], ["F", "4g", 0, 0.2716, 0], ["F", "4i", 0, 0, 0.217]]}}, "notes_on_the_results": {"notes": ["DFT reaches this structure both by itself and after a learned potential has taken the relaxation's first steps. No distortion of lower symmetry was looked for, except any that an order of spins or orbitals brings, so the crystal may be unstable against one.", "In a separate calculation of its elastic constants at 0 K, a strain lowered the structure's energy, so it came out mechanically unstable. These values are for it undistorted.", "Through its 6 F, In shares corners with 2 In (In–F–In 180°) and 6 Ge. Through its 6 F, Ge shares edges with 2 Ge, and corners with 6 In.", "The strongest bonds, judged by their lengths, form layers, and the shortest contact between those is Ge–F at 2.43 Å.", "No moments survive from a start with parallel spins.", "The band gap is indirect, from the zone-boundary point k = (0.5, 0.5, 0) to the zone-boundary point k = (0, 0.5, 0.5). The least direct gap lies at a point near k = (0, 0.65, 0). Here k is in the reciprocal axes of the conventional cell."]}, "run_times": {"relaxation_and_ground_state": ["The learned potential PET-MAD, first guess at the structure, which DFT may not use (7 atoms): 19 s on 4 vCPUs (AMD EPYC).", "r²SCAN single point, 2 runs (7 atoms, spin-polarised): 8 s (96 k-points) and 11 s (80 k-points) on 4 vCPUs (AMD EPYC).", "r²SCAN relaxation, 3 runs (7 atoms): from 9 s (45 k-points, 6 steps) to 14 s (96 k-points, 6 steps) on 4 vCPUs (AMD EPYC), summing to 34 s.", "r²SCAN relaxation (7 atoms, 360 k-points, 2 steps): 8 s on 16 vCPUs (AMD EPYC).", "r²SCAN single point with band energies, 3 runs (7 atoms, 96 k-points): from 6 s (bands at 34 k-points) to 13 s (bands at 117 k-points) on 4 vCPUs (AMD EPYC), summing to 31 s.", "Together these used 9.0 vCPU-minutes."]}}